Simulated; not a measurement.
{"property": "binding energies and charge levels of a defect pair", "host": "diamond", "formula": "C", "space_group": "Fd-3m", "defect": "Al on a site of C next to Al on a site of C", "symbol": "Al_C–Al_C", "method": "The defects' values and the gaps are calculated by DFT, and not measured. The main ones are the hybrid HSE06's, with r²SCAN's beside them where those were obtained. The program is the DFT code, a plane-wave PAW code, at 420 eV, with one mean-value k-point in each supercell. In every functional the cell is held at r²SCAN's lattice, and the host's sites and the distances between them are r²SCAN's. At each charge r²SCAN relaxed many starts in the small cell (sites, bonds made or broken, spins and random moves), and the best of those in the main cell. HSE06 then relaxed the best few at the charges that might be stable, with further starts where a carrier might settle on one atom. In the main cell the lowest states' energies add r²SCAN's change from that k-point to a 2×2×2 mesh. Charged cells have Kumagai and Oba's correction (Phys. Rev. B 89, 195205), by our own code, with the static permittivity. Band edges are the perfect crystal's in the same functional, a hybrid's from a coarse mesh plus r²SCAN's change to a fine one, and they aren't shifted to the measured gap. As a check of the size, r²SCAN's lowest structures were relaxed again in the large cell. There is no spin–orbit coupling, dispersion term or vibrational energy. Each run's spin is collinear and fixed. Open shells with no net spin were tried only on dangling bonds in a covalent crystal, or where some moments had turned over by themselves. Holes on separate anions were mostly tried only with parallel spins, so their net spin is undecided.", "known_error": "Against 60 measured levels of pairs, most of them in Si and none a deep one in an oxide, this method's HSE06 missed by 0.09 eV on average and by at most 0.42, so close levels or spins may be in the wrong order, and 14 of the 60 came out metastable or at or beyond a band's edge. Against 18 measured binding energies HSE06 missed by 0.21 eV on average and by at most 0.74, nearly always binding too strongly. Other functionals' values weren't checked against measurements. Levels in wide-gap oxides and nitrides are probably less sure, since they move with the share of exact exchange. The large cell moved about 95% of r²SCAN's levels and bindings by 0.09 eV or less, though it tends to move a layered host's further. Searching 61 defects again, with three times the random moves, found a lower state in HSE06 for 5 of them, by 0.2 to 0.5 eV, and at 7 of 183 stable charges.", "definitions": "The two parts are nearest neighbours of their kinds of site, and an interstitial lies beside its partner or on an atom beside it. A binding energy is the separate parts' energy less the pair's, so it's positive where they attract. At a fixed charge the parts share it in the cheapest way that their counted states allow, which may leave a hole (h⁺) or an electron (e⁻) to the crystal. At a given Fermi level each has its own stable charge, and electrons come and go at that level. A neutral defect is the lowest of its neutral state and its charged ones with their carriers given to the crystal, at the band's edge or self-trapped. Each charge has the lowest sites, shape and spin that were found for it, so a level may join states on unlike sites. Levels are thermodynamic. Stable charges, structures and unlabelled values are HSE06's. A level at or just beyond an edge is of a localised state, and may lie inside the real gap, above all where HSE06's is too narrow. Another functional's values are for the same charges, from its own valence band, and may lie outside its own gap. They're left out where no such state was obtained in it, or its lowest isn't counted. A state isn't counted if a carrier has over 30% of its weight spread on the far half of the atoms, so shallow, hydrogen-like levels are missing, and such a donor or acceptor shows as charged across the gap. Nor is one in which the host breaks down at an extreme charge, by joining its anions with more holes than the parts bring or by further atoms leaving their sites, though most that have a milder charge's shape do count, as do most pairs with v_O at +2. Such states weren't searched in full. A state's energy is its cell's less the perfect cell's, with its electrons exchanged at the valence band's top and no reservoir for its atoms. Its nearest atoms are in Å from its middle. An atom's moment is the spin in its share of the cell, which can be a neighbour's dangling bond's. A small v is a vacancy.", "notes_with_values_in_HSE06_unless_they_name_another_method": [], "band_gap_eV": {"HSE06": 5.3, "r2SCAN": 4.36}, "binding_energies": {"at_fixed_charge": [{"reaction": "Al_C(0) + Al_C(+1) → Al_C–Al_C(+1)", "binding_eV": {"HSE06": 3.35, "r2SCAN": 2.85, "r2SCAN_in_the_large_cell": 2.72}}, {"reaction": "Al_C(0) + Al_C(0) → Al_C–Al_C(0)", "binding_eV": {"HSE06": 2.88, "r2SCAN": 2.51, "r2SCAN_in_the_large_cell": 2.44}}, {"reaction": "Al_C(-1) + Al_C(0) → Al_C–Al_C(-1)", "binding_eV": {"HSE06": -0.23, "r2SCAN": -0.27, "r2SCAN_in_the_large_cell": -0.28}}, {"reaction": "Al_C(-1) + Al_C(-1) → Al_C–Al_C(-2)", "binding_eV": {"HSE06": -3.87, "r2SCAN": -3.73, "r2SCAN_in_the_large_cell": -3.7}}], "by_fermi_level_in_HSE06": [{"fermi_level": "the valence band's top", "reaction": "Al_C(+1) + Al_C(+1) + e⁻ → Al_C–Al_C(+1)", "binding_eV": {"HSE06": 3.26}}, {"fermi_level": "mid-gap", "reaction": "Al_C(-1) + Al_C(-1) → Al_C–Al_C(0) + 2 e⁻", "binding_eV": {"HSE06": -0.66}}, {"fermi_level": "the conduction band's bottom", "reaction": "Al_C(-1) + Al_C(-1) → Al_C–Al_C(-2)", "binding_eV": {"HSE06": -3.87}}], "between_neutral_defects_in_HSE06": {"binding_eV": {"HSE06": 2.88}, "with_their_carriers_in_the_crystal": []}, "further_apart_in_r2SCAN": {"charge": -2, "about": "Some pairings beyond nearest neighbours, on the nearest pair's kinds of site, each relaxed once at its spin, with no search. A negative energy means that it's bound more strongly.", "pairings": [{"sites_apart_Å": 2.52, "energy_above_the_nearest_pair_eV": {"r2SCAN": -3.2}}, {"sites_apart_Å": 2.95, "energy_above_the_nearest_pair_eV": {"r2SCAN": -3.38}}, {"sites_apart_Å": 3.56, "energy_above_the_nearest_pair_eV": {"r2SCAN": -3.16}}]}}, "stable_charges_in_HSE06": [1, 0, -1, -2], "charge_transition_levels": [{"transition": "(+1/0)", "above_valence_band_eV": {"HSE06": 0.55, "r2SCAN": 0.22, "r2SCAN_in_the_large_cell": 0.23}, "below_conduction_band_in_HSE06_eV": 4.75}, {"transition": "(0/-1)", "above_valence_band_eV": {"HSE06": 4.0, "r2SCAN": 3.35, "r2SCAN_in_the_large_cell": 3.32}, "below_conduction_band_in_HSE06_eV": 1.31}, {"transition": "(-1/-2)", "above_valence_band_eV": {"HSE06": 4.51, "r2SCAN": 4.03, "r2SCAN_in_the_large_cell": 4.01}, "below_conduction_band_in_HSE06_eV": 0.79}], "parts_alone": {"Al_C": {"stable_charges_in_HSE06": [1, 0, -1], "charge_transition_levels": [{"transition": "(+1/0)", "above_valence_band_eV": {"HSE06": 0.09, "r2SCAN": -0.12, "r2SCAN_in_the_large_cell": -0.05}, "below_conduction_band_in_HSE06_eV": 5.22}, {"transition": "(0/-1)", "above_valence_band_eV": {"HSE06": 0.88, "r2SCAN": 0.57, "r2SCAN_in_the_large_cell": 0.6}, "below_conduction_band_in_HSE06_eV": 4.43}]}}, "states": [{"method": "HSE06, with r²SCAN's change to the finer mesh in its energy", "charge": 2, "stable_for_fermi_levels_eV": null, "net_spin_μB": 2, "structure": "One Al lies between the sites, with 9 C at 1.80 to 2.10 Å and 1 Al at 2.15 Å. One Al lies 0.52 Å from a 4-fold site of C, with 6 C at 1.94 to 2.22 Å and 1 Al at 2.15 Å. A 4-fold site of C is empty, 1.13 Å from the Al and 1.02 Å from the Al. Those two atoms are 2.15 Å apart. Its largest moments, in μB, are 0.36 on C, 0.33 on C, 0.33 on C and 0.12 on Al.", "energy_eV": {"HSE06": -560.761}, "of_which_Kumagai_Oba_correction_eV": 1.333}, {"method": "HSE06, with r²SCAN's change to the finer mesh in its energy", "charge": 1, "stable_for_fermi_levels_eV": [0.0, 0.55], "net_spin_μB": 1, "structure": "One Al lies 0.45 Å from a 4-fold site of C, with 6 C at 1.86 to 2.29 Å and 1 Al at 2.18 Å. One Al lies between the sites, with 9 C at 1.78 to 2.13 Å and 1 Al at 2.18 Å. A 4-fold site of C is empty, 1.10 Å from the Al and 1.08 Å from the Al. Those two atoms are 2.18 Å apart. Its largest moments, in μB, are 0.41 on C.", "energy_eV": {"HSE06": -560.942}, "of_which_Kumagai_Oba_correction_eV": 0.393, "nearest_atoms": ["Al -0.62 0.62 -0.66", "Al 0.62 -0.62 0.64", "C 0.94 -0.94 -1.09", "C -1.11 -0.94 0.95", "C 0.94 1.11 0.95", "C 1.84 0.08 1.86", "C -0.08 -1.84 1.86", "C -1.87 -0.12 -1.82", "C 1.84 -1.84 -0.06", "C 0.12 1.88 -1.82", "C -1.88 1.89 0.14", "C 0.88 -0.88 2.73", "C 2.72 -0.88 0.89", "C 0.88 -2.72 0.89"]}, {"method": "HSE06, with r²SCAN's change to the finer mesh in its energy", "charge": 0, "stable_for_fermi_levels_eV": [0.55, 4.0], "net_spin_μB": 0, "structure": "One Al lies 0.35 Å from a 4-fold site of C, with 6 C at 1.84 to 2.35 Å and 1 Al at 2.21 Å. One Al lies between the sites, with 9 C at 1.77 to 2.16 Å and 1 Al at 2.21 Å. A 4-fold site of C is empty, 1.19 Å from the Al and 1.02 Å from the Al. Those two atoms are 2.21 Å apart.", "energy_eV": {"HSE06": -560.391}, "of_which_Kumagai_Oba_correction_eV": 0, "nearest_atoms": ["Al -0.66 0.66 -0.66", "Al 0.62 -0.62 0.62", "C -1.08 -0.98 0.98", "C 0.98 1.08 0.98", "C 0.98 -0.98 -1.08", "C -1.82 -0.17 -1.82", "C 0.17 1.82 -1.82", "C -1.82 1.82 0.17", "C 1.87 0.04 1.87", "C -0.04 -1.87 1.87", "C 1.87 -1.87 -0.04"]}, {"method": "HSE06, with r²SCAN's change to the finer mesh in its energy", "charge": -1, "stable_for_fermi_levels_eV": [4.0, 4.51], "net_spin_μB": 1, "structure": "One Al lies between the sites, with 9 C at 1.74 to 2.30 Å and 1 Al at 2.22 Å. One Al lies 0.34 Å from a 4-fold site of C, with 6 C at 1.85 to 2.37 Å and 1 Al at 2.22 Å. A 4-fold site of C is empty, 1.03 Å from the Al and 1.21 Å from the Al. Those two atoms are 2.22 Å apart. Of the host's other atoms, these have drawn apart: C–C from 1.54 to 2.28 Å. Its largest moments, in μB, are 0.48 on C and 0.24 on C.", "energy_eV": {"HSE06": -556.395}, "of_which_Kumagai_Oba_correction_eV": 0.203, "nearest_atoms": ["Al 0.53 -0.67 0.67", "Al -0.63 0.67 -0.67", "C -1.21 -0.70 0.70", "C 1.05 1.05 0.96", "C 1.05 -0.96 -1.05", "C 0.24 -1.94 1.94", "C -1.78 -0.13 -1.88", "C -1.78 1.88 0.13", "C 0.23 1.84 -1.84", "C 1.95 0.05 1.84", "C 1.95 -1.84 -0.05", "C 1.04 -2.75 0.92", "C 1.04 -0.92 2.75"], "next_state_found": {"method": "HSE06", "higher_by_eV": {"HSE06": 0.47}, "net_spin_μB": 1, "structure": "One Al lies 0.46 Å from a 4-fold site of C, with 6 C at 1.87 to 2.31 Å and 1 Al at 2.26 Å. One Al lies between the sites, with 9 C at 1.78 to 2.14 Å and 1 Al at 2.26 Å. A 4-fold site of C is empty, 1.08 Å from the Al and 1.19 Å from the Al. Those two atoms are 2.26 Å apart. Of the host's other atoms, these have drawn apart: C–C from 1.54 to 2.13 Å. Its largest moments, in μB, are 0.42 on C and 0.30 on C."}}, {"method": "HSE06, with r²SCAN's change to the finer mesh in its energy", "charge": -2, "stable_for_fermi_levels_eV": [4.51, 5.3], "net_spin_μB": 0, "structure": "One Al lies between the sites, with 8 C at 1.70 to 2.15 Å and 1 Al at 2.25 Å. One Al lies 0.33 Å from a 4-fold site of C, with 6 C at 1.84 to 2.40 Å and 1 Al at 2.25 Å. A 4-fold site of C is empty, 1.05 Å from the Al and 1.23 Å from the Al. Those two atoms are 2.25 Å apart. Of the host's other atoms, these have drawn apart: C–C from 1.54 to 2.47 Å.", "energy_eV": {"HSE06": -551.884}, "of_which_Kumagai_Oba_correction_eV": 1.005, "nearest_atoms": ["Al 0.49 -0.69 0.69", "Al -0.64 0.68 -0.68", "C -1.21 -0.61 0.61", "C 1.09 1.04 0.95", "C 1.09 -0.95 -1.04", "C 0.36 -1.96 1.97", "C -1.76 -0.11 -1.92", "C -1.75 1.92 0.11", "C 0.26 1.84 -1.84", "C 1.99 0.05 1.82", "C 1.99 -1.82 -0.05", "C 1.11 -2.74 0.93", "C 1.11 -0.93 2.74"]}, {"method": "HSE06, with r²SCAN's change to the finer mesh in its energy", "charge": -3, "stable_for_fermi_levels_eV": null, "net_spin_μB": 1, "structure": "One Al lies 0.35 Å from a 4-fold site of C, with 6 C at 1.86 to 2.39 Å and 1 Al at 2.24 Å. One Al lies between the sites, with 9 C at 1.74 to 2.34 Å and 1 Al at 2.24 Å. A 4-fold site of C is empty, 1.20 Å from the Al and 1.06 Å from the Al. Those two atoms are 2.24 Å apart. Of the host's other atoms, these have drawn apart: C–C from 1.54 to 2.21 Å and C–C from 1.54 to 2.44 Å. Its largest moments, in μB, are 0.45 on C and 0.26 on C.", "energy_eV": {"HSE06": -545.645}, "of_which_Kumagai_Oba_correction_eV": 2.406}], "search": {"charges_tried": [-4, -3, -2, -1, 0, 1, 2, 3, 4], "r2SCAN_relaxations_in_the_small_cell": 408, "r2SCAN_relaxations_in_the_main_cell": 24, "HSE06_relaxations": 10}, "host_crystal": {"lattice": "relaxed in r²SCAN", "primitive_cell_Å": ["0.0000 1.7800 -1.7800", "-1.7800 -1.7800 0.0000", "0.0000 1.7800 1.7800"], "atoms_Å": ["C -1.3350 0.4450 -1.3350", "C -0.4450 1.3350 1.3350"], "static_permittivity_in_r2SCAN_xx_yy_zz": [5.8, 5.8, 5.8], "supercells": {"small": {"atoms": 96, "nearest_image_Å": 8.7}, "main": {"atoms": 216, "nearest_image_Å": 10.7, "matrix": [[-3, 0, 3], [-3, 0, -3], [-3, -6, -3]], "k_point": [0.23, -0.23, -0.25]}, "large": {"atoms": 512, "nearest_image_Å": 14.2}}}, "run_times": ["search of many r²SCAN relaxations, four at a time, in the small cell, 11 runs (96 atoms): 275 to 811 s each on 16 vCPUs (AMD EPYC).", "r²SCAN relaxation, in the main cell, 28 runs: 29 to 103 s each on 8 vCPUs (AMD EPYC, Intel Xeon).", "HSE06 band edges, in the primitive cell (2 atoms): 8 s on 32 vCPUs (AMD EPYC).", "r²SCAN band edges, in the primitive cell, 2 runs (2 atoms): 6 to 27 s each on 32 vCPUs (AMD EPYC).", "HSE06 relaxation, in the main cell, 11 runs: 4 to 14 s each on one H100.", "r²SCAN single point, in the main cell on 2×2×2 k-points, 23 runs: 36 to 148 s each on 16 vCPUs (AMD EPYC, Intel Xeon).", "r²SCAN single point, in the main cell, 8 runs: 21 to 56 s each on 8 vCPUs (AMD EPYC).", "r²SCAN relaxation, in the large cell: 44 s on 32 vCPUs (AMD EPYC).", "r²SCAN relaxation, in the large cell, 5 runs: 6 to 9 s each on one H100."]}